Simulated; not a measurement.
{"formula": "La8RhIn2", "space_group": "C2/m", "property": "optical response and colour of a metal", "method": {"name": "r²SCAN", "program": "dft", "known_error": "In our tests on 21 metals, its reflectance near 633 nm missed the measured one by 4 percentage points in the median, but by 19 to 28 in copper, TiN and AuAl₂, and in an earlier test by 38 in VN."}, "notes": ["The spectrum is that of independent particles, without local fields or spin–orbit coupling. The free electrons' damping isn't calculated, but taken as 0.1 eV. The transitions between bands are smeared by 0.1 eV, and their lifetimes, which would smooth peaks and dips, are left out.", "A reflectance is a flat surface's at normal incidence, and the colour is that of its mirror reflection in daylight. They and ε are means over polarisations. The film is free-standing and has that mean ε, and the sunlight is AM1.5G. The sphere is far smaller than the wavelength, and a value for a range is a mean over photon energy.", "r²SCAN misplaces the f levels of La, so the transitions from or to them are unreliable.", "The lowest plasmon is taken as the first energy at which ε₁ rises through zero with an ε₂ under 2, or under 5 if that zero is sharp. The strongest peak of energy loss can lie far higher. Over 8 eV ε₁ often grazes zero, so the plasmon can be many eV wide, and another zero could have counted. Its energy hasn't been tested against measurement."], "values": {"unscreened_plasma_energy_of_free_electrons_eV": 2.32, "least_unscreened_plasma_energy_over_polarisations_eV": 1.83, "polarisation_of_plasmon_and_onset": "in the direction in which the crystal conducts best", "lowest_plasmon_eV": 11.12, "interband_onset_eV": null, "reflectance_percent": {"450 nm": 61, "550 nm": 60, "633 nm": 61, "650 nm": 61}, "permittivity_at_633_nm": {"ε1": -5.2, "ε2": 24}, "interband_ε2": {"0.5 eV": 70, "0.75 eV": 53, "1 eV": 42, "1.25 eV": 36, "1.5 eV": 33, "2 eV": 24, "3 eV": 11, "5 eV": 5.4}, "plasmonic_quality_−ε1/ε2_at_633_nm": 0.21, "colour_CIELAB": {"L*": 82, "a*": 0, "b*": 0, "C*": 0}, "sunlight_absorbed_by_an_opaque_piece_percent": 38, "daylight_through_a_10_nm_film_percent": 20, "width_of_hyperbolic_range_eV": 0.0, "absorption_of_a_small_sphere_in_water_um2_per_um3": {"400 to 700 nm": 15, "700 to 1350 nm": 4.2}, "mean_interband_ε2_from_800_to_2500_nm": 44}, "structure": {"cell": {"a": 18.748, "b": 5.663, "c": 7.013, "beta": 110.61}, "sites": [["La", "4i", 0.0922, 0, 0.4006], ["La", "4i", 0.1474, 0, 0.9215], ["La", "4i", 0.2884, 0, 0.7591], ["La", "4i", 0.4969, 0, 0.2194], ["Rh", "2a", 0, 0, 0], ["In", "4i", 0.3242, 0, 0.3148]], "relaxed_in": "r²SCAN", "starting_structure": "a calculated one from the Alexandria database"}, "ground_state": {"method": "r²SCAN", "program": "dft", "energy_above_hull_meV_per_atom": 26, "magnetic_order": "none"}, "notes_on_the_results": {"notes": ["The free electrons' plasma energy is 2.32 eV (2.8 at 51° from a, 2.3 at 30° from c and 1.8 along b). The plasmon is given for light polarised in the direction in which the crystal conducts best. With the transitions between bands, the lowest plasmon lies at 11.12 eV, where that polarisation's ε₁ rises through zero and ε₂, with the free electrons' part, is 0.57.", "For light polarised in the direction in which the crystal conducts best, the ε₂ of the transitions between bands is already over 1 at 0.3 eV, the lowest energy that is looked at, so no onset is given. A clear window, in which it stays under 1 just above the plasmon, is looked for only where the plasmon lies under 5 eV.", "At 633 nm, depending on the polarisation, the reflectance runs from 59 to 63%, a contrast of 4 points.", "The absorption of a small sphere of it in water has no strong, clear peak between 0.5 and 5 eV, but rises to 100 μm² per μm³ by 5 eV. The sphere's plasmon needs ε₁ near −3.5 and a small ε₂.", "From 0.3 eV, the lowest energy that is looked at, to 1.72 eV, ε₁ is negative for one polarisation and positive for another. But to count as hyperbolic it has to be larger in size than ε₂ in both, and no such range is 0.05 eV wide. Within that stretch it comes nearest at 0.48 eV, where ε is −19 + 81i nearly perpendicular to the bc plane and 16 + 66i along b."]}, "run_times": {"this_property": ["r²SCAN single point with independent-particle optics (11 atoms, 200 k-points, 100-point k-mesh for the optics, 262 bands, k·p interpolation between the k-points): 79 s on 16 vCPUs (AMD EPYC)."]}}